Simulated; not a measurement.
{"title": "On YF₃(010), one Y atom takes 1 H in exchange for the surface's halide", "sort": "ligand exchange", "process": "A model of a step in thermal atomic layer etching. Materials and reagents are varied systematically, so this pair needn't be a known or workable etch.", "surface": "YF₃(010). The reacting atom is one of the top Y atoms, chosen for its low coordination. It starts with 8 F as neighbours, of which no F is terminal.", "notation": "Each energy is that of its equation's right side less the left, so it's negative where energy is released. What isn't in square brackets is a gas.", "series": [{"series": "On fluorides and fluorinated surfaces, a metal atom takes 1 H in exchange for the surface's halide", "what_changes": "the surface", "here": "YF₃(010)"}, {"series": "On YF₃(010), one Y atom takes 1 of an anionic ligand in exchange for the surface's halide", "what_changes": "the ligand", "here": "H"}, {"series": "On YF₃(010), one Y atom takes one H after another", "what_changes": "their number", "here": 1}], "method": {"slab": "The slab was cut from the crystal, at r²SCAN+rVV10's lattice, as a stoichiometric and nonpolar one whose ending the learned potential PET-MAD chose. Both its sides were relaxed in r²SCAN+rVV10 before its lowest atoms were held. For this record DFT relaxed all but the 36 held atoms of the slab's 144 (Y₃₆F₁₀₈), in a periodic cell of 13.02 by 13.46 Å at 71° (1.66 nm²) that is 30 Å high.", "dft": "Plane-wave PAW DFT in our DFT code, with a cutoff of 570 eV (around which the plane waves fade out), the Γ point alone, Gaussian smearing of 0.02 eV and a dipole correction. Each gas is one molecule in a box, at the same cutoff. Structures were converged on r²SCAN+rVV10's own forces, to 0.03 eV/Å unless a doubt says otherwise, by our optimiser, in which a learned potential only chooses the next point. Each energy is then a single point with a search for lower electronic states, magnetic ones included. The values in HSE06-D3(BJ), rev-vdW-DF2, RPBE and ωB97M-V are such single points on r²SCAN+rVV10's structures, and not those methods' own minima or saddles. RPBE has no dispersion term, so can put a state that dispersion binds, as it does a large adsorbed molecule, far too high.", "search": "Each changed surface was searched with the potential PET-MAD-S 1.6, learned from r²SCAN without spin, with D3(BJ) added, in 144 to 480 relaxations from random starts, short hot dynamics, ligands placed anew and hops of anions. Only forms in which every ligand is whole and bonded to the reacting atom, and no other metal atom has moved by over 1.6 Å, were counted. Those counts include a deeper search, from new starts and with more moves of anions, for the surface without its Y atom and 3 F. The vacancy was also searched without the limit on moves, which gained 0.1 eV at most. Molecules' shapes and spins were searched with the learned potential OrbMol-v2. DFT relaxed the lowest one or few of each, and its own lowest is given. A lower form may exist.", "crystal": "The bulk crystal is YF₃ in the space group Pnma, relaxed in r²SCAN+rVV10, with a 4×3×5 mesh of k-points."}, "known_errors": ["This sort missed our check against the temperatures at which chlorosilanes and TiCl₄ begin to etch fluoride powders, which tests only an order. Over 17 cases, the energy of an atom's whole removal from one flat face in r²SCAN+rVV10 put 28 of 38 like pairs (74%) in the measured order, where the mark was 75% and chance gives 50%. Those cases rest on seven slabs, and no other ligand or sort of surface was tested.", "A search with twice the effort and another seed led DFT to a form of one of the changed surfaces over 0.1 eV lower in 11 of 46 repeated cases (by up to 1.33 eV). Those repeats were made without any deeper search. On halides, slabs with 1.5 to 2.1 times the atoms changed 12 cases' energies by 0.076 eV on average (2.1% of their mean size), and by at most 0.22. VASP, on the same structures and where it found the same total moments, changed 26 cases' energies by 0.035 eV on average (1.3% of their mean size), and by at most 0.18. A finer k-mesh changed 24 cases' energies by 0.007 eV on average (0.2% of their mean size), and by at most 0.08.", "With two or more ligands on the atom, one search alone can miss a far lower form. ", "Molecules and crystals passed our check of the changes between like cases, against measured or tabulated enthalpies, which include the vibrations that these energies lack. r²SCAN+rVV10's mean errors, with their shares of the enthalpies' mean size, were 0.17 eV (5%) for 19 sublimations of halides, 0.10 eV (9%) for 13 gaseous dimers and adducts, 0.31 eV (33%) for 9 gas reactions that each exchange two to four F for Cl (half of it from InF₃ alone) and 0.33 eV (35%) for 4 reactions that form gaseous acetylacetonates. In the first two groups its values mostly lie above the enthalpies. On r²SCAN+rVV10's structures the four shares were 4, 8, 50 and 52% in HSE06-D3(BJ); 11, 10, 39 and 46% in rev-vdW-DF2; 43, 42, 41 and 53% in RPBE; 4, 5, 35 and 24% in ωB97M-V.", "Energies are electronic ones, extrapolated to no smearing, with no zero-point, thermal or entropy terms and no spin–orbit coupling. They hold for this slab and coverage, and the slab's size wasn't varied for this case.", "These are differences between minima. No barrier was calculated, nor any decomposition of the ligands, and each gas is the one written molecule, though some would condense or form larger ones."], "values": [{"quantity": "energy to take up the last ligand from its acid", "definition": "[the starting surface] + H₂ → [the surface with 1 H on its Y atom and 1 F fewer] + HF", "eV": {"r²SCAN+rVV10": 2.5, "HSE06-D3(BJ)": 2.26, "rev-vdW-DF2": 2.39, "RPBE": 2.18, "ωB97M-V": 2.4}, "agreement": "The 4 methods with dispersion agree on the sign, and span 0.24 eV, or 10% of r²SCAN+rVV10's value. RPBE, without dispersion, has the same sign as r²SCAN+rVV10."}, {"quantity": "energy for the atom to leave with its ligands", "definition": "[the surface with 1 H on its Y atom and 1 F fewer] → [the surface without its Y atom and 3 F] + YHF₂", "eV": {"r²SCAN+rVV10": 6.47, "HSE06-D3(BJ)": 5.95, "rev-vdW-DF2": 5.57, "RPBE": 3.61, "ωB97M-V": 6.55}, "agreement": "The 4 methods with dispersion agree on the sign, and span 0.98 eV, or 15% of r²SCAN+rVV10's value. RPBE, without dispersion, has the same sign as r²SCAN+rVV10."}, {"quantity": "energy for the atom to leave as its plain halide", "definition": "[the starting surface] → [the surface without its Y atom and 3 F] + YF₃", "eV": {"r²SCAN+rVV10": 6.57, "HSE06-D3(BJ)": 5.97, "rev-vdW-DF2": 5.6, "RPBE": 3.51, "ωB97M-V": 6.66}, "agreement": "The 4 methods with dispersion agree on the sign, and span 1.06 eV, or 16% of r²SCAN+rVV10's value. RPBE, without dispersion, has the same sign as r²SCAN+rVV10."}, {"quantity": "energy of the whole removal from this site", "definition": "[the starting surface] + H₂ → [the surface without its Y atom and 3 F] + YHF₂ + HF", "eV": {"r²SCAN+rVV10": 8.97, "HSE06-D3(BJ)": 8.21, "rev-vdW-DF2": 7.96, "RPBE": 5.79, "ωB97M-V": 8.94}, "agreement": "The 4 methods with dispersion agree on the sign, and span 1.01 eV, or 11% of r²SCAN+rVV10's value. RPBE, without dispersion, has the same sign as r²SCAN+rVV10."}, {"quantity": "energy of the whole removal from the bulk crystal", "definition": "[one Y atom's share of the bulk crystal] + H₂ → YHF₂ + HF", "eV": {"r²SCAN+rVV10": 7.22, "HSE06-D3(BJ)": 6.74, "rev-vdW-DF2": 6.48, "RPBE": 4.9, "ωB97M-V": 7.11}, "agreement": "The 4 methods with dispersion agree on the sign, and span 0.74 eV, or 10% of r²SCAN+rVV10's value. RPBE, without dispersion, has the same sign as r²SCAN+rVV10."}, {"quantity": "energy to take up the last ligand from another reagent", "definition": "[the starting surface] + SiH₄ → [the surface with 1 H on its Y atom and 1 F fewer] + SiH₃F", "eV": {"r²SCAN+rVV10": 1.34, "HSE06-D3(BJ)": 1.26, "rev-vdW-DF2": 1.29, "RPBE": 1.21, "ωB97M-V": 1.3}, "agreement": "The 4 methods with dispersion agree on the sign, and span 0.08 eV, or 6% of r²SCAN+rVV10's value. RPBE, without dispersion, has the same sign as r²SCAN+rVV10."}, {"quantity": "energy of the whole removal from this site by that reagent", "definition": "[the starting surface] + SiH₄ → [the surface without its Y atom and 3 F] + YHF₂ + SiH₃F", "eV": {"r²SCAN+rVV10": 7.81, "HSE06-D3(BJ)": 7.21, "rev-vdW-DF2": 6.86, "RPBE": 4.82, "ωB97M-V": 7.84}, "agreement": "The 4 methods with dispersion agree on the sign, and span 0.98 eV, or 13% of r²SCAN+rVV10's value. RPBE, without dispersion, has the same sign as r²SCAN+rVV10."}], "states": {"about": "All of these are r²SCAN+rVV10's, unless a key names another method. An atom's number is its place in the cell, and a bonded neighbour is any atom within about 1.3 times the sum of the covalent radii. A slab's gap and edges are those of the whole thin slab at its k-points, surface states and underside included, so they aren't the material's own. Where a molecule has no bound empty level, its LUMO is a state of its box. The dipole is the whole cell's, and is positive where its positive end is on top. Numbers differ from state to state. Positions are those of the reacting atom, its ligands and their bonded neighbours, or of the atoms around a vacancy, with the vacuum along +z.", "each": [{"state": "the starting surface", "formula": "Y₃₆F₁₀₈", "bonded_neighbours_Å": {"Y27": "8 F at 2.22 to 2.46"}, "bonds_that_tie_it_to_the_surface_Å": {"Y27": [2.22, 2.22, 2.26, 2.27, 2.28, 2.32, 2.39, 2.46]}, "bader_charges_e": {"Y27": 2.43}, "gap_eV": {"r²SCAN+rVV10": 7.86, "HSE06-D3(BJ)": 9.2}, "band_edges_from_the_vacuum_eV": {"r²SCAN+rVV10": {"highest_filled": -9.48, "lowest_empty": -1.62}, "HSE06-D3(BJ)": {"highest_filled": -10.58, "lowest_empty": -1.39}}, "dipole_e_Å": 0.01, "positions_Å": "Y27 10.50 5.57 14.11; F57 12.57 6.51 14.15; F61 10.30 7.43 12.80; F67 8.23 6.51 14.16; F95 11.31 3.32 14.16; F101 11.38 5.33 11.98; F102 9.23 4.24 12.80; F124 10.25 7.39 15.37; F128 9.29 4.20 15.37"}, {"state": "the surface with 1 H on its Y atom and 1 F fewer", "formula": "Y₃₆HF₁₀₇", "other_starts_relaxed_by_dft_lie_higher_by_eV": [0.02, 0.09], "bonded_neighbours_Å": {"Y27": "H144 2.21, F124 2.22, F102 2.25, F57 2.28, F61 2.29, F101 2.31, F95 2.37, F67 2.46"}, "bonds_that_tie_it_to_the_surface_Å": {"Y27": [2.22, 2.25, 2.28, 2.29, 2.31, 2.37, 2.46]}, "ligands'_bonds_to_metal_atoms_Å": ["H: H144–Y27 2.21, H144–Y28 2.20"], "rise_from_its_starting_place_Å": -0.01, "bader_charges_e": {"Y27": 2.37, "H144": -0.67}, "gap_eV": {"r²SCAN+rVV10": 5.43, "HSE06-D3(BJ)": 6.25}, "band_edges_from_the_vacuum_eV": {"r²SCAN+rVV10": {"highest_filled": -7.11, "lowest_empty": -1.69}, "HSE06-D3(BJ)": {"highest_filled": -7.68, "lowest_empty": -1.43}}, "dipole_e_Å": -0.01, "positions_Å": "Y27 10.50 5.57 14.11; Y28 9.04 2.39 14.11; F57 12.58 6.51 14.15; F61 10.30 7.43 12.79; F67 8.24 6.51 14.15; F95 11.29 3.33 14.17; F101 11.37 5.32 11.97; F102 9.23 4.24 12.81; F124 10.25 7.38 15.37; H144 9.28 4.20 15.33"}, {"state": "H₂", "formula": "H₂", "bonded_neighbours_Å": {"H1": "H2 0.74"}, "bader_charges_e": {"H1": 0.0, "H2": 0.0}}, {"state": "HF", "formula": "HF", "bonded_neighbours_Å": {"H1": "F2 0.92"}, "bader_charges_e": {"H1": 0.72, "F2": -0.72}}, {"state": "the surface without its Y atom and 3 F", "formula": "Y₃₅F₁₀₅", "other_starts_relaxed_by_dft_lie_higher_by_eV": [0.08, 0.15], "bonded_neighbours_Å": {"F100": "Y27 2.15, Y29 2.22", "F60": "Y11 2.14, Y12 2.28", "F99": "Y12 2.16, Y26 2.18", "F124": "Y11 2.20, Y30 2.24", "F93": "Y25 2.17, Y27 2.21", "Y27": "F100 2.15, F96 2.20, F93 2.21, F103 2.22, F107 2.28, F125 2.28, F102 2.41", "Y11": "F60 2.14, F124 2.20, F70 2.23, F121 2.24, F64 2.25, F66 2.28, F57 2.48", "F56": "Y8 2.17, Y34 2.24"}, "gap_eV": {"r²SCAN+rVV10": 7.24, "HSE06-D3(BJ)": 8.47}, "dipole_e_Å": 0.33, "positions_Å": "Y11 9.01 8.77 13.99; Y27 9.16 2.35 14.03; F56 13.67 7.05 15.16; F60 10.40 7.58 12.88; F93 11.24 2.96 14.44; F99 11.41 5.34 11.85; F100 9.31 4.11 12.81; F124 8.19 6.81 14.54"}, {"state": "YHF₂", "formula": "YHF₂", "bonded_neighbours_Å": {"Y1": "F4 1.98, F3 1.98, H2 1.99"}, "bader_charges_e": {"Y1": 2.21, "H2": -0.68, "F3": -0.76, "F4": -0.76}, "homo_lumo_gap_eV": {"r²SCAN+rVV10": 3.9, "HSE06-D3(BJ)": 4.36}, "positions_Å": "Y1 8.18 7.87 8.47; H2 6.68 7.56 7.18; F3 9.40 6.33 8.71; F4 8.98 9.67 8.40"}, {"state": "YF₃", "formula": "YF₃", "bonded_neighbours_Å": {"Y1": "F2 1.99, F4 1.99, F3 1.99"}, "bader_charges_e": {"Y1": 2.32, "F4": -0.77}}, {"state": "SiH₄", "formula": "SiH₄", "bonded_neighbours_Å": {"Si1": "H2 1.48, H4 1.48, H3 1.48, H5 1.48"}, "bader_charges_e": {"Si1": 2.77, "H5": -0.69}}, {"state": "SiH₃F", "formula": "SiH₃F", "bonded_neighbours_Å": {"Si1": "H3 1.48, H2 1.48, H4 1.48, F5 1.60"}, "bader_charges_e": {"Si1": 2.96, "H4": -0.7, "F5": -0.87}}]}, "run_times": ["r²SCAN+rVV10 relaxation in our DFT code, with the learned potential PET-MAD choosing the steps, 10 runs (140 to 144 atoms): 48 to 133 s each on 16 vCPUs (AMD EPYC, Intel Xeon).", "r²SCAN+rVV10 single point in our DFT code, with a search for lower electronic states, 10 runs (140 to 144 atoms): 97 to 204 s each on 16 vCPUs (AMD EPYC, Intel Xeon).", "search for low forms with the learned potential PET-MAD and D3(BJ), 5 runs (140 to 144 atoms): 1,617 to 5,103 s each on 16 vCPUs (AMD EPYC, Intel Xeon).", "search for low forms with the learned potential PET-MAD and D3(BJ) (144 atoms): 2,673 s on 32 vCPUs (AMD EPYC).", "rev-vdW-DF2 single point in our DFT code, with a search for lower electronic states, 4 runs (140 to 144 atoms): 47 to 86 s each on 16 vCPUs (AMD EPYC, Intel Xeon).", "RPBE single point in our DFT code, with a search for lower electronic states, 4 runs (140 to 144 atoms): 35 to 81 s each on 16 vCPUs (AMD EPYC, Intel Xeon).", "HSE06-D3(BJ) single point in our DFT code, with a search for lower electronic states, 2 runs (140 to 144 atoms): 19 to 22 s each on one H200.", "ωB97M-V single point in our DFT code, with a search for lower electronic states, 2 runs (140 to 144 atoms): 54 s each on one H200.", "HSE06-D3(BJ) single point in our DFT code, with a search for lower electronic states, 2 runs (140 to 144 atoms): 21 to 22 s each on one H100.", "ωB97M-V single point in our DFT code, with a search for lower electronic states, 2 runs (140 to 144 atoms): 56 to 85 s each on one H100.", "search for a molecule's low forms with the learned potential OrbMol-v2, 6 runs (2 to 5 atoms): 13 to 16 s each on 8 vCPUs (AMD EPYC, Intel Xeon).", "r²SCAN+rVV10 relaxation of a molecule in our DFT code, with the learned potential OrbMol-v2 choosing the steps, 6 runs (2 to 5 atoms): 10 to 49 s each on 16 vCPUs (AMD EPYC, Intel Xeon).", "r²SCAN+rVV10 single point of a molecule in our DFT code, with a search for lower electronic states, 6 runs (2 to 5 atoms): 32 to 167 s each on 8 vCPUs (AMD EPYC, Intel Xeon).", "rev-vdW-DF2 single point of a molecule in our DFT code, with a search for lower electronic states, 6 runs (2 to 5 atoms): 16 to 82 s each on 8 vCPUs (AMD EPYC, Intel Xeon).", "RPBE single point of a molecule in our DFT code, with a search for lower electronic states, 6 runs (2 to 5 atoms): 8 to 28 s each on 8 vCPUs (AMD EPYC).", "HSE06-D3(BJ) single point of a molecule in our DFT code, with a search for lower electronic states, 6 runs (2 to 5 atoms): 19 to 93 s each on 8 vCPUs (AMD EPYC, Intel Xeon).", "ωB97M-V single point of a molecule in our DFT code, with a search for lower electronic states, 5 runs (2 to 5 atoms): 66 to 215 s each on 8 vCPUs (AMD EPYC).", "a run of our DFT code that needed more memory (4 atoms): 192 s on 8 vCPUs (Intel Xeon).", "ωB97M-V single point of a molecule in our DFT code, with a search for lower electronic states (4 atoms): 16 s on one H100.", "r²SCAN+rVV10 single point of the bulk crystal in our DFT code, with a search for lower electronic states (16 atoms): 11 s on 16 vCPUs (AMD EPYC).", "rev-vdW-DF2 single point of the bulk crystal in our DFT code, with a search for lower electronic states (16 atoms): 7 s on 16 vCPUs (AMD EPYC).", "RPBE single point of the bulk crystal in our DFT code, with a search for lower electronic states (16 atoms): 6 s on 16 vCPUs (AMD EPYC).", "HSE06-D3(BJ) single point of the bulk crystal in our DFT code, with a search for lower electronic states (16 atoms): 19 s on one H100.", "ωB97M-V single point of the bulk crystal in our DFT code, with a search for lower electronic states (16 atoms): 21 s on one H100."]}